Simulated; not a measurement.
{"formula": "TbBi2O4Br", "space_group": "P4/mmm", "property": "point defect", "of": {"defect": "O vacancy"}, "method": {"name": "HSE06 supercell at one k-point, with the atoms held where r²SCAN left them after a search in PBEsol, and corrected for its size", "program": "VASP 6.6.1, with our DFT code for the band gap and the permittivities, and pydefect 0.10.1 for the correction", "known_error": "Seven anion vacancies' levels were 0.5 eV from measured ones on average."}, "notes": ["Charges from +2 to 0 were calculated, in a supercell of 64 atoms whose images lie 11.0 Å apart. There, at one mean-value k-point, away from Γ, VASP relaxed six defect structures with PBEsol, and then, with r²SCAN, the best at each charge that the defect held. A relaxation stops, often at its first step in the second functional, once it is predicted to gain under 4 meV more in the first or 8 meV in the second, and that gain is counted. One that runs out of steps may have up to 50 meV left. The size correction (after Kumagai and Oba) uses a static permittivity of 16 to 28 by axis.", "A shallow level's depth isn't the hybrid's own, since the model takes its mass and permittivity from the study in r²SCAN.", "The remaining notes are on the crystal's structure and ground state.", "Tb is calculated as trivalent, with its 4f electrons held in the core, so their moment and levels are left out. Its PAW file is pslibrary's, regenerated with an added f projector that was set by agreement with VASP.", "Tb's filled 4f level can really lie above the anions' bands, and narrow the gap greatly.", "The gap in r²SCAN is typically 20 to 30% too narrow, by our tests.", "With spin–orbit coupling a gap in r²SCAN is usually too narrow, so it needn't be nearer the real one than the gap without.", "The ground state's values with spin–orbit coupling are our DFT code's without it, plus the changes that VASP finds in r²SCAN, since our DFT code can't add it with our PAW files that hold 4f electrons in the core."], "caution": "Some of these results are doubtful; see the notes after them.", "structure": {"cell": {"a": 3.886, "c": 9.265}, "sites": [["Tb", "1a", 0, 0, 0], ["Bi", "2h", 0.5, 0.5, 0.2683], ["O", "4i", 0, 0.5, 0.1497], ["Br", "1b", 0, 0, 0.5]], "relaxed_in": "r²SCAN", "starting_structure": "a measured one from the Crystallography Open Database"}, "values": {"host_band_gap_eV": 2.27, "stable_charges": [2, 1, 0], "further_charges_may_be_stable": true, "transition_levels": [{"charges": "+2/+1", "above_valence_band_eV": 2.25, "below_conduction_band_eV": 0.03, "kind": "shallow donor"}, {"charges": "+1/0", "above_valence_band_eV": 2.27, "below_conduction_band_eV": 0.0, "kind": "shallow donor"}]}, "ground_state": {"method": "r²SCAN", "program": "our DFT code", "energy_above_hull_meV_per_atom": 0, "magnetic_order_without_4f_moments": "none"}, "notes_on_the_results": {"notes": ["VASP then ran HSE06 on four of the defect's structures and on the perfect cell, with the atoms held. Those are the states that were stable in r²SCAN or might become so, and the hybrid hasn't tested any other charge. The valence-band top is the perfect cell's highest level, moved by r²SCAN's step from its k-point to the true top, and the gap of 2.3 eV is HSE06's by our DFT code. These values leave out spin–orbit coupling, which narrows the ground state's gap by 0.18 eV. The 4f electrons of Tb are held in the core, so any band edge, level or trapping that they would bring is left out.", "As the Fermi level rises through the gap, the defect's charge goes from +2 to +1, then 0. (+2/+1) is shallow: no deeper state of its electron was found, and a hydrogen-like model with a calculated band mass of 0.27 free-electron masses binds it by roughly 0.026 eV. (+1/0) is shallow: no deeper state of its electron was found, and a hydrogen-like model with a calculated band mass of 0.27 free-electron masses binds it by under 0.01 eV. No negative state was found to be stable in the gap.", "Counting from the valence-band top, the study from r²SCAN's energies, in the same gap, has (+2/+1) at 1.99 eV; (+1/0) not settled. That study's energy at a charge of +1 isn't plain r²SCAN's, whose self-interaction tends to spread a carrier. The trapped electron's energy is taken from its orbital, as calculated in the same structure without that carrier. Not all of that study's levels are settled.", "At a charge of +2, its 2 nearest Bi (at first 2.23 Å away) move about 0.3 Å outwards, and its 2 nearest Tb (at first 2.39 Å away) move about 0.2 Å outwards.", "No run was made at a negative charge, since the search stops where PBEsol shows no level of the defect's own for more electrons, so such a state isn't ruled out.", "The remaining notes are on the crystal's structure and ground state.", "The ground state's band edges weren't searched for again with spin–orbit coupling, so its gap with that may be too wide."]}, "run_times": {"this_property": ["Our DFT code, r²SCAN single point, 2 runs (8 atoms): 11 s (72 k-points) and 13 s (256 k-points) on 4 vCPUs (Intel Xeon).", "Our DFT code, HSE06 single point with band energies (8 atoms, 72 k-points, bands at 2 k-points): 33 s on 16 vCPUs (Intel Xeon).", "Our DFT code, r²SCAN single point with band energies (8 atoms, 128 k-points, bands at 4 k-points): 14 s on 4 vCPUs (Intel Xeon).", "Our DFT code, r²SCAN DFPT Γ-point phonons, permittivity and Born charges with their ground state (8 atoms, 100 k-points, 400-point k-mesh for the field's response in a reduced basis, 1,176-point k-mesh for the sum of the electric susceptibility): 80 s on 16 vCPUs (AMD EPYC).", "pydefect, finite-size charge corrections, 15 runs: 2 to 5 s each on 4 vCPUs (AMD EPYC), summing to 36 s.", "Its runs, timed or not, include those on the perfect crystal, and the semilocal search for the defect's structures."]}}